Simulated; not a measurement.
{"formula": "Ba2(BO3)Br", "space_group": "P-3m1", "property": "effective masses", "method": {"name": "r²SCAN without spin–orbit coupling or phonons, as the bare bands' conductivity masses, averaged over each edge's carriers at 300 K", "program": "The DFT code and BoltzTraP2 26.3.1", "known_error": "In our tests against HSE06 with spin–orbit coupling, r²SCAN's mean masses were 8% off for the electrons of 12 semiconductors and 13% off for the holes of nine, which were mostly too light."}, "notes": ["A carrier's mass is the harmonic mean over directions.", "The distance to the next band is the least at one k-point, among the states within 0.1 eV of the edge.", "Values are capped at 50 mₑ. A heavier mass is only rough, and the interpolation's noise can make it far too light.", "The remaining notes are on the crystal's structure and ground state.", "The gap in r²SCAN is typically 20 to 30% too narrow, by our tests."], "structure": {"cell": {"a": 5.527, "c": 11.089}, "sites": [["Ba", "2d", "1/3", "2/3", 0.0733], ["Ba", "2d", "1/3", "2/3", 0.7019], ["B", "2c", 0, 0, 0.1322], ["O", "6i", 0.1449, 0.8551, 0.8681], ["Br", "2d", "1/3", "2/3", 0.3874]], "relaxed_in": "r²SCAN", "starting_structure": "a calculated one from the Open Quantum Materials Database"}, "values": {"electron_mass_mₑ": 0.54, "electron_masses_by_direction_mₑ": {"in the ab plane": 0.48, "along c": 0.75}, "electron_density_of_states_mass_mₑ": 0.53, "effective_density_of_conduction_states_at_300_K_per_cm3": 9.8e+18, "conduction_bottom_at": "Γ", "distance_to_the_next_conduction_band_eV": 0.93, "hole_mass_mₑ": 1.9, "hole_masses_by_direction_mₑ": {"in the ab plane": 1.3, "along c": "over 50"}, "hole_density_of_states_mass_mₑ": 2.8, "effective_density_of_valence_states_at_300_K_per_cm3": 1.2e+20, "valence_top_at": "A", "distance_to_the_next_valence_band_eV": 0.17}, "ground_state": {"method": "r²SCAN", "program": "dft", "energy_above_hull_meV_per_atom": 0, "magnetic_order": "none"}, "notes_on_the_results": {"notes": ["The valence band comes within 0.02 eV of its top at Γ too.", "Holes, whose edge lies at A: 1.27 mₑ in the ab plane and over 100000 along c, with a harmonic mean of 1.91. Their band comes within 0.02 eV of that edge at Γ, where the gap counts as direct. Their density-of-states mass, with all bands and valleys, is 2.81 mₑ. At the edge's own wavevector, the next band lies 0.17 eV lower. Among the states within 0.1 eV of the edge, that vertical distance is no smaller."]}, "run_times": {"this_property": ["r²SCAN single point with band energies, 2 runs (14 atoms, 36 k-points): 8 s (bands at 1 k-point) and 15 s (bands at 31 k-points) on 4 vCPUs (AMD EPYC).", "r²SCAN single point with band energies, 4 runs (14 atoms, 36 k-points): from 10 s (bands at 68 k-points) to 26 s (bands at 320 k-points) on 16 vCPUs (AMD EPYC), summing to 58 s.", "BoltzTraP2, band interpolation and Boltzmann transport (14 atoms, 3 bands, 141 irreducible k-points): 3 s on 4 vCPUs (Intel Xeon).", "Together these used 17 vCPU-minutes."]}}